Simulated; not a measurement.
{"formula": "Sr2LaInSe4", "space_group": "P2/m", "property": "spin–orbit splittings at the band edges", "method": {"name": "r²SCAN with spin–orbit coupling", "program": "dft", "known_error": "In our tests on 11 semiconductors with no atom heavier than tellurium, r²SCAN's split-off energies were typically 5% under the measured ones (in Carrier and Wei, arXiv:cond-mat/0403409), while its gaps are usually too narrow, and its spin splittings have had only one test against measurement (Sakano et al., arXiv:1205.3005)."}, "notes": ["The bands, and so the gap, were made self-consistent with spin–orbit coupling, with no atom moved.", "The crystal has an inversion, which with time reversal keeps every level twofold, so no band's spins are split.", "Coordinates of k are in the reciprocal axes of the conventional cell."], "caution": "The crystal's structure or ground state is in some doubt; see the notes after the results.", "structure": {"cell": {"a": 7.468, "b": 4.416, "c": 7.806, "beta": 108.85}, "sites": [["Sr", "1a", 0, 0, 0], ["Sr", "1f", 0, 0.5, 0.5], ["La", "1e", 0.5, 0.5, 0], ["In", "1g", 0.5, 0, 0.5], ["Se", "2m", 0.2561, 0, 0.7621], ["Se", "2n", 0.2491, 0.5, 0.232]], "relaxed_in": "r²SCAN+rVV10", "starting_structure": "a calculated one from the Alexandria database"}, "values": {"r²SCAN_gap_without_the_coupling_eV": 0.21, "r²SCAN_gap_with_the_coupling_eV": 0.2, "valence_top_at": "zone-boundary point k = (0, 0, 0.5)", "conduction_bottom_at": "Γ", "valence_spin_splitting_meV": 0, "valence_spin_splitting_coefficient_α_eV_Å": 0, "conduction_spin_splitting_meV": 0, "conduction_spin_splitting_coefficient_α_eV_Å": 0}, "ground_state": {"method": "r²SCAN+rVV10", "program": "dft", "energy_above_hull_meV_per_atom": 109, "magnetic_order": "none"}, "notes_on_the_results": {"notes": ["Without the coupling, neither edge is a threefold level that lies clear of the other bands, so no split-off energy is given.", "The remaining notes are on the crystal's structure and ground state.", "In r²SCAN+rVV10, a gap as narrow as this crystal's is often half the real one, or less."]}, "run_times": {"this_property": ["r²SCAN single point, 2 runs (8 atoms): 8 s (36 k-points) and 15 s (168 k-points) on 4 vCPUs (AMD EPYC).", "r²SCAN single point with band energies (8 atoms, 96 k-points, bands at 135 k-points): 12 s on 16 vCPUs (AMD EPYC).", "r²SCAN single point with band energies (8 atoms, 96 k-points, bands at 21 k-points): 12 s on 4 vCPUs (AMD EPYC).", "r²SCAN+SOC single point with band energies (8 atoms, 54 k-points, with a search for the band edges over many further k-points): 16 s on 16 vCPUs (AMD EPYC).", "Together these used 9.8 vCPU-minutes."]}}